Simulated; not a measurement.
{"formula": "Ba2AuZn3Ga4", "space_group": "P-4m2", "property": "Bader charges", "method": {"name": "r²SCAN, with Bader's analysis of the density", "program": "our DFT code", "known_error": "In our tests on over 100 crystals, our DFT code's and VASP's mean charges of an element differed by 0.01 e in the median, and by about 0.3 e at most, in perchlorates, where our DFT code's match a calculation with all the electrons."}, "notes": ["Sites are numbered by element in the order of the structure's list, and are given only where an element's atoms differ by 0.05 e or more.", "A Bader charge is not an oxidation state: in a salt it's usually smaller, and in an alloy it also counts how the atoms share the space.", "Our own script averages the atoms' charges, and gives any maximum of the density on a bond between two like atoms of a non-metal or metalloid to those atoms.", "Electrons between the atoms, as in an electride, count as an atom's unless the density has a maximum there.", "The values leave out spin–orbit coupling."], "values": {"mean_charges_e": {"Ba": 1.24, "Au": -0.97, "Zn": -0.23, "Ga": -0.21}, "charges_of_unlike_sites_e": {"Zn1": -0.07, "Zn2": -0.31, "Ga1": -0.28, "Ga2": -0.29, "Ga3": -0.13}, "mean_basin_volumes_Å3": {"Ba": 26.0, "Au": 26.4, "Zn": 19.5, "Ga": 21.3}}, "structure": {"cell": {"a": 4.536, "c": 10.799}, "sites": [["Ba", "2g", 0, 0.5, 0.2495], ["Au", "1a", 0, 0, 0], ["Zn", "1b", 0.5, 0.5, 0], ["Zn", "2g", 0, 0.5, 0.6264], ["Ga", "1c", 0.5, 0.5, 0.5], ["Ga", "1d", 0, 0, 0.5], ["Ga", "2g", 0, 0.5, 0.8758]], "relaxed_in": "r²SCAN", "starting_structure": "a calculated one from the Alexandria database"}, "ground_state": {"method": "r²SCAN", "program": "our DFT code", "energy_above_hull_meV_per_atom": 61, "magnetic_order": "none"}, "run_times": {"this_property": ["Our DFT code, r²SCAN single point with Bader charges (10 atoms, 384 k-points): 42 s on 4 vCPUs (AMD EPYC)."]}}